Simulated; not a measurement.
{"formula": "Ni2RhGe", "space_group": "Fmmm", "property": "plasma frequency and Fermi velocity", "method": {"name": "r²SCAN", "program": "The DFT code and BoltzTraP2 26.3.1", "known_error": "In our tests on 28 metals, its plasma frequencies missed the measured ones by 13% in the median and were mostly too high, most of all in the magnets Fe and FeSn, at 1.7 and 2.6 times the measured."}, "notes": ["BoltzTraP2 interpolated the bands from 865 irreducible k-points. The sums over the Fermi surface are at 300 K, without spin–orbit coupling. The plasma frequency is Drude's, unscreened. All electrons are taken to have one mean free path λ, which isn't calculated. Correlations that make electrons heavier are left out.", "These are the figures of the magnetic order that is given, and can change much with that order.", "The remaining notes are on the crystal's structure and ground state.", "r²SCAN can give a metal moments that are too large, or that the real one lacks, and can choose the wrong order."], "structure": {"cell": {"a": 6.95, "b": 7.35, "c": 7.603}, "sites": [["Ni", "8f", 0.25, 0.25, 0.25], ["Ni", "8i", 0, 0, 0.2269], ["Rh", "8g", 0.2858, 0, 0], ["Ge", "8h", 0, 0.2294, 0]], "relaxed_in": "r²SCAN", "starting_structure": "a calculated one from the Alexandria database"}, "values": {"plasma_frequency_eV": 2.6, "rms_fermi_velocity_1e5_m_per_s": 2.51, "resistivity_times_mean_free_path_1e-16_ohm_m2": 20.4, "lowest_plasma_frequency_eV": 2.07, "highest_plasma_frequency_eV": 2.9, "resistivity_times_mean_free_path_along_best_axis_1e-16_ohm_m2": 16.5, "resistivity_times_mean_free_path_along_worst_axis_1e-16_ohm_m2": 29.4, "spin_polarisation_of_current_percent": 9}, "ground_state": {"method": "r²SCAN", "program": "dft", "energy_above_hull_meV_per_atom": 57, "magnetic_order": "ferromagnetic"}, "notes_on_the_results": {"notes": ["The plasma frequency is 2.90 eV along b, 2.75 along a and 2.07 along c, with a root mean square of 2.60.", "The resistivity times λ is 16.5 × 10⁻¹⁶ Ω m² along b, 19.0 along a and 29.4 along c, with a harmonic mean of 20.4.", "The mean plasma frequency is 1.92 eV for the majority spin and 1.75 eV for the minority spin, which add in squares. In these sums the two spins have 0.11 and 0.39 states per eV and atom, with root-mean-square velocities of 3.97 and 1.91 × 10⁵ m/s. With one relaxation time, the current's spin polarisation is 9%, in favour of the majority spin."]}, "run_times": {"this_property": ["r²SCAN single point with band energies, 6 runs (8 atoms, 10×10×10 k-mesh, spin-polarised): from 23 s (bands at 125 k-points) to 34 s (bands at 433 k-points) on 16 vCPUs (AMD EPYC), summing to 2.9 min.", "BoltzTraP2, band interpolation and Boltzmann transport, 3 runs (8 atoms, 13 bands): from 7 s (125 irreducible k-points) to 12 s (865 irreducible k-points) on 4 vCPUs (Intel Xeon), summing to 26 s.", "Together these used 48 vCPU-minutes."]}}